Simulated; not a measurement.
{"formula": "BaPdPtBi2", "space_group": "P2_1/m", "property": "relaxed structure and formation energy", "method": {"name": "r²SCAN+rVV10", "program": "dft"}, "notes": ["A learned potential took the relaxation's first steps, and DFT finished it. No distortion of lower symmetry was looked for, except any that an order of spins or orbitals brings, so the crystal may be unstable against one.", "The values with spin–orbit coupling rest on a further run, with no atom moved. All the others leave it out. In our tests on four compounds of Pb, formation energies lay 0.12 eV per atom below measured enthalpies on average without the coupling, and 0.03 below with it.", "The hull is built from a list of measured and predicted phases of these elements, in the same method. Most of those were relaxed by a learned potential and then loosely by DFT, which in a few left the potential's cell as it was.", "In our tests the cohesive energies of 22 transition metals missed by 0.4 eV per atom on average, and a compound carries its elements' errors in proportion.", "Without spin–orbit coupling, which lowers free atoms of Tl, Pb, Bi and Po, the cohesive energy is too high.", "The states at the Fermi level are averaged over about 0.1 eV.", "A label such as Bi1 counts that element's sites, in the structure's order.", "The formation energy is relative to bcc Ba, fcc Pd (ferromagnetic in r²SCAN+rVV10, unlike the real metal; the moments lower that metal by about 10 meV per Pd atom), fcc Pt and rhombohedral Bi.", "Our list of phases has no other structure of this formula, so none was compared."], "structure": {"cell": {"a": 4.945, "b": 4.884, "c": 10.772, "beta": 91.39}, "sites": [["Ba", "2e", 0.2386, 0.25, 0.2424], ["Pd", "2e", 0.8066, 0.25, 0.0015], ["Pt", "2e", 0.2512, 0.25, 0.6235], ["Bi", "2e", 0.2878, 0.25, 0.8796], ["Bi", "2e", 0.7474, 0.25, 0.5008]], "relaxed_in": "r²SCAN+rVV10", "before_relaxation": {"source": "a calculated one from the Open Quantum Materials Database", "space_group": "P2_1/m", "cell": {"a": 5.022, "b": 4.938, "c": 10.937, "beta": 91.55}, "sites": [["Ba", "2e", 0.2371, 0.25, 0.2415], ["Pd", "2e", 0.8097, 0.25, 0.001], ["Pt", "2e", 0.2535, 0.25, 0.6255], ["Bi", "2e", 0.2907, 0.25, 0.8807], ["Bi", "2e", 0.7472, 0.25, 0.5018]]}}, "values": {"formation_energy_eV_per_atom": -0.711, "energy_above_hull_meV_per_atom": 0, "cohesive_energy_eV_per_atom": 4.29, "band_gap_eV": 0.0, "states_at_fermi_level_per_eV_per_atom": 0.51, "unenhanced_sommerfeld_coefficient_mJ_per_K2_per_mol_of_atoms": 1.2, "density_g_per_cm3": 10.94, "volume_Å3_per_atom": 26.01, "magnetic_order": "none", "formation_energy_with_spin_orbit_eV_per_atom": -0.651, "band_gap_with_spin_orbit_eV": 0.0, "states_at_fermi_level_with_spin_orbit_per_eV_per_atom": 0.52, "dimensions_of_bonding": 3, "is_polar": false, "nearest_neighbours_Å": {"Pd–Bi": 2.75, "Pt–Bi": 2.76, "Ba–Pd": 3.32}, "neighbours": {"Ba": "4 Pd (1 at 3.32, 2 at 3.59 and 1 at 3.87 Å), 8 Bi at 3.65 to 3.78 Å and 4 Pt (2 at 3.75 and 2 at 3.77 Å) [1 more Bi at 3.92 Å]", "Pd": "4 Bi (1 at 2.75, 2 at 2.80 and 1 at 2.85 Å), 2 Pd at 3.10 Å and 4 Ba (1 at 3.32, 2 at 3.59 and 1 at 3.87 Å)", "Pt": "5 Bi (1 at 2.76, 3 at 2.79 and 1 at 2.81 Å) and 4 Ba (2 at 3.75 and 2 at 3.77 Å)", "Bi1": "4 Pd (1 at 2.75, 2 at 2.80 and 1 at 2.85 Å), 1 Pt at 2.76 Å and 4 Ba (2 at 3.65 and 2 at 3.78 Å) [1 more Ba at 3.92 Å]", "Bi2": "4 Pt (3 at 2.79 and 1 at 2.81 Å), 4 Bi (2 at 3.46 and 2 at 3.49 Å) and 4 Ba (2 at 3.69, 1 at 3.71 and 1 at 3.74 Å)"}, "lowest_mixture_of_other_formulas": [{"formula": "BaPd2Bi2", "space_group": "P2_1/m", "share_of_atoms": 0.5, "formation_energy_eV_per_atom": -0.706, "structure_is_from": "the Materials Project"}, {"formula": "BaPt2Bi2", "space_group": "P2_1/m", "share_of_atoms": 0.5, "formation_energy_eV_per_atom": -0.691, "structure_is_by_analogy": true}], "energy_above_that_mixture_meV_per_atom": -13}, "notes_on_the_results": {"notes": ["The relaxed crystal is itself among the listed phases, one from OQMD.", "No lower state came from starting with parallel or opposed spins."], "on_the_method": {"known_error": "On compounds with a large volume per atom in our tests, it missed measured formation enthalpies by 0.06 eV per atom and volumes by 1.7% on average. Its competing phases and elements may have used any of our builds. Put on one zero, their energies agreed within 0.13 meV per atom in nine of ten, but about one magnetic run in fifty ended in another state."}}, "run_times": {"relaxation_and_ground_state": ["The learned potential PET-MAD, first guess at the structure, which DFT may not use (10 atoms): 10 s on 4 vCPUs (Intel Xeon).", "r²SCAN+rVV10 single point, 5 runs (10 atoms): from 14 s (120 k-points, light settings) to 19 s (140 k-points, light settings) on 4 vCPUs (AMD EPYC), summing to 81 s.", "r²SCAN+rVV10 single point, 9 runs: from 9 s (10 atoms, 120 k-points, spin-polarised, light settings) to 33 s (20 atoms, 64 k-points, spin-polarised, light settings) on 16 vCPUs (AMD EPYC), summing to 2.6 min.", "r²SCAN+rVV10 relaxation (10 atoms, 144 k-points, 5 steps): 15 s on 16 vCPUs (AMD EPYC).", "r²SCAN+rVV10 single point with band energies (10 atoms, 168 k-points, bands at 244 k-points): 17 s on 16 vCPUs (AMD EPYC).", "r²SCAN+rVV10 single point with density of states (10 atoms, 72 k-points, 576-point k-mesh for the density of states): 16 s on 16 vCPUs (AMD EPYC).", "r²SCAN+rVV10+SOC single point with density of states (10 atoms, 72 k-points, 576-point k-mesh for the density of states): 46 s on 16 vCPUs (AMD EPYC).", "Together these used 72 vCPU-minutes."]}}